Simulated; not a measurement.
{"formula": "Mg2GeSe4", "space_group": "Pnma", "property": "the band gap in the modified Becke–Johnson potential, a semilocal stand-in for a hybrid", "method": {"name": "the mBJ potential, starting from the crystal as relaxed in r²SCAN", "program": "VASP 6.6.1", "run_in": "mBJ", "in_general": "Tran and Blaha's potential (2009) is made for gaps. It is self-consistent on the ground state's structure and magnetic order, without spin–orbit coupling. In our tests against measured gaps, it erred by 0.2 eV without bias for 29 common s–p semiconductors, where r²SCAN was 0.55 too low. mBJ averaged 0.7 too low for wide-gap insulators, 0.4 for empty d shells and 1.3 for copper(I). Open d shells can be far off. VASP gives the potential and its levels, and our own scripts find the band edges.", "caveats": ["The authors of mBJ fitted its two parameters to the measured band gaps of 23 solids, and this crystal may have been among them."]}, "structure": {"cell": {"a": 13.503, "b": 7.856, "c": 6.341}, "sites": [["Mg", "4a", 0, 0, 0], ["Mg", "4c", 0.2312, 0.25, 0.4968], ["Ge", "4c", 0.4116, 0.25, 0.9108], ["Se", "4c", 0.0709, 0.25, 0.748], ["Se", "4c", 0.4073, 0.25, 0.2787], ["Se", "8d", 0.168, 0.5157, 0.2458]], "relaxed_in": "r²SCAN", "starting_structure": "a calculated one from the Materials Project"}, "values": {"band_gap_in_mBJ_in_eV": 2.3, "excess_of_the_least_direct_gap_over_the_band_gap_in_mBJ_in_eV": 0.13}, "notes_on_the_results": {"notes": ["Band gap in mBJ, by VASP, on the structure that r²SCAN gave: 2.30 eV, indirect, from Γ to a point near k = (0, 0, 0.33). The least direct gap is 2.43 eV, at a point near k = (0, 0, 0.32). Here k is in the reciprocal axes of the conventional cell.", "The potential's strength c, which follows from the cell's mean of |∇ρ|/ρ, is 1.24. Becke and Johnson's own potential has c = 1.", "Band gap in r²SCAN itself, by our DFT code in the ground state: 1.87 eV, indirect, from Γ to a point near k = (0, 0, 0.33)."]}, "run_times": {"this_calculation": ["VASP, mBJ ground state and band-edge search (28 atoms, 18 k-points): 12 min on 16 vCPUs (AMD EPYC)."]}}